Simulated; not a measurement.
{"formula": "La3MnSi2", "space_group": "Pnma", "property": "electric field gradients and quadrupole couplings", "method": {"name": "r²SCAN", "program": "dft", "known_error": "In our tests on 74 crystals, none a known magnet or with a U, 83 quadrupole couplings lay typically 10% from the measured ones, but small ones can be far off, and in four salts with nearly degenerate d orbitals Fe's Mössbauer splittings were mostly 1.6 to 3 times too large."}, "notes": ["The gradients are for atoms at rest. Vzz is the tensor's principal value of largest size. A coupling is the size of eQVzz/h, for the isotope's tabulated quadrupole moment Q (Stone, IAEA, INDC(NDS)-0833, 2021). A site's number counts its element's sites in the structure's order.", "The gradients are those of the magnetic state, whose order, uneven filling of the orbitals or slight distortion can give a site a gradient or an asymmetry that the structure's symmetry forbids. Where it makes a site's atoms differ, the largest is given. An NQR line leaves out the hyperfine field of that order, which would split it.", "The remaining notes are on the crystal's structure and ground state.", "r²SCAN can give a metal moments that are too large, or that the real one lacks, and can choose the wrong order."], "structure": {"cell": {"a": 12.168, "b": 4.398, "c": 12.166}, "sites": [["La", "4c", 0.059, 0.25, 0.1161], ["La", "4c", 0.2, 0.25, 0.7993], ["La", "4c", 0.3812, 0.25, 0.0581], ["Mn", "4c", 0.132, 0.25, 0.3636], ["Si", "4c", 0.3023, 0.25, 0.4851], ["Si", "4c", 0.4627, 0.25, 0.8148]], "relaxed_in": "r²SCAN", "starting_structure": "a guess, made by putting other elements into a known structure and scaling its cell"}, "values": {"sites": {"La1": {"Vzz_1e21_V_per_m2": 6.64, "asymmetry": 0.14, "isotope": "139La", "quadrupole_coupling_size_MHz": 33.1, "highest_NQR_line_MHz": 7.07}, "La2": {"Vzz_1e21_V_per_m2": -7.53, "asymmetry": 0.49, "isotope": "139La", "quadrupole_coupling_size_MHz": 37.5, "highest_NQR_line_MHz": 7.84}, "La3": {"Vzz_1e21_V_per_m2": 11.8, "asymmetry": 0.42, "isotope": "139La", "quadrupole_coupling_size_MHz": 58.7, "highest_NQR_line_MHz": 12.3}, "Mn": {"Vzz_1e21_V_per_m2": 6.89, "asymmetry": 0.27, "Vzz_axis": "at 88° to its shortest bond (to Si)", "isotope": "55Mn", "quadrupole_coupling_size_MHz": 55.0, "highest_NQR_line_MHz": 16.3}, "Si1": {"Vzz_1e21_V_per_m2": 1.81, "asymmetry": 0.01}, "Si2": {"Vzz_1e21_V_per_m2": -0.87, "asymmetry": 0.73}}}, "ground_state": {"method": "r²SCAN", "program": "dft", "energy_above_hull_meV_per_atom": 9, "magnetic_order": "ferromagnetic"}, "notes_on_the_results": {"notes": ["By Löwdin's projections, Mn's d orbitals hold 5.54 electrons, and dxy + dx²−y² − (dxz + dyz)/2 − dz² is −0.05, with z along the axis of Vzz. These counts move charge from anions to cations, so they compare only between sites with like neighbours, and to about 0.03 electron. A positive imbalance makes Vzz more positive, but uneven p orbitals, which aren't counted, often outweigh it.", "At La1, La2, La3, Si1 and Si2, a coarser mesh of k-points may change the gradient by up to a quarter, or by 0.04 × 10²¹ V/m² where it is small."]}, "run_times": {"this_property": ["r²SCAN single point with electric field gradients, 2 runs (24 atoms, spin-polarised): 2.1 min (288 k-points) and 2.8 min (144 k-points) on 16 vCPUs.", "r²SCAN single point (24 atoms, 144 k-points, spin-polarised): 3.2 min on 16 vCPUs (Intel Xeon).", "Together these used 2.2 vCPU-hours."]}}